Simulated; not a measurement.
{"formula": "C14H13F3O5", "space_group": "P-1", "property": "relaxed structure and formation energy", "method": {"name": "r²SCAN+rVV10", "program": "dft", "known_error": "On molecular and organic crystals with hydrogen in our tests, none with a Hubbard U, it put 14 formation energies 0.1 eV per atom below their measured enthalpies, and made volumes 5% too small, on average. Its competing phases and elements may have used any of our builds. Put on one zero, their energies agreed within 0.13 meV per atom in nine of ten, but about one magnetic run in fifty ended in another state."}, "notes": ["The hull is built from a list of measured and predicted phases of these elements, in the same method. Most of those were relaxed by a learned potential and then loosely by DFT, which in a few left the potential's cell as it was.", "The formation energy leaves out zero-point energy, which matters with so much hydrogen.", "The cohesive energy is relative to free atoms, and not to free molecules.", "An organic compound can lie far above the hull and still keep, since its bonds change only over high barriers.", "The groups are judged by their atoms' distances, and leave out bonds to metals.", "A label such as C1 counts that element's sites, in the structure's order.", "The formation energy is relative to graphite, H₂ molecules, O₂ molecules and F₂ molecules.", "Our list of phases has no other structure of this formula, so none was compared.", "In a crystal of molecules, the gap in r²SCAN+rVV10 was typically 35 to 45% narrower than by G₀W₀ in our tests."], "values": {"formation_energy_eV_per_atom": -0.502, "energy_above_hull_meV_per_atom": 265, "cohesive_energy_eV_per_atom": 4.94, "band_gap_eV": 4.11, "gap_is_direct": false, "least_direct_gap_eV": 4.13, "density_g_per_cm3": 1.67, "volume_Å3_per_atom": 9.05, "magnetic_order": "none", "covalent_groups_of_non_metals_per_formula_unit": {"C14H13F3O5": 1}, "dimensions_of_bonding": 0, "is_polar": false, "nearest_neighbours_Å": {"H–O": 0.98, "C–H": 1.08, "C–O": 1.21, "C–F": 1.33, "C–C": 1.39}, "neighbours": {"C1 and C8": "3 C at 1.39 to 1.50 Å", "C2": "1 H at 1.09 Å and 3 C (1 at 1.51, 1 at 1.53 and 1 at 1.54 Å)", "C3, C4 and C10": "1 H at 1.08 to 1.09 Å and 2 C at 1.39 Å (C–C–C 119 to 121°)", "C5": "1 H at 1.10 Å, 1 O at 1.42 Å and 2 C at 1.50 and 1.53 Å", "C6": "2 O at 1.21 and 1.34 Å (124° apart) and 1 C at 1.51 Å", "C7": "1 O at 1.37 Å and 2 C at 1.39 Å", "C9": "2 O at 1.37 and 1.42 Å and 2 C at 1.54 Å", "C11": "3 F (1 at 1.33, 1 at 1.34 and 1 at 1.35 Å) and 1 C at 1.54 Å", "C12": "3 H at 1.09 Å and 1 O at 1.44 Å", "C13": "2 H at 1.09 and 1.10 Å (107° apart) and 2 C at 1.50 and 1.52 Å (C–C–C 112°)", "C14": "2 H at 1.09 Å (109° apart), 1 O at 1.44 Å and 1 C at 1.52 Å (O–C–C 110°)", "H1, H2, H3, H4, H5, H6, H7, H8, H9, H11, H12 and H13": "1 C at 1.08 to 1.10 Å", "H10": "1 O at 0.98 Å, facing 1 O at 1.73 Å (O–H···O 151°)", "O1": "1 C at 1.21 Å", "O2, O3 and O5": "2 C at 1.34 to 1.44 Å (110 to 120° apart)", "O4": "1 H at 0.98 Å and 1 C at 1.37 Å", "F1, F2 and F3": "1 C at 1.33 to 1.35 Å"}, "lowest_mixture_of_other_formulas": [{"formula": "(H3O)F", "space_group": "Pnma", "share_of_atoms": 0.429, "formation_energy_eV_per_atom": -1.363, "structure_is_from": "the Materials Project"}, {"formula": "C", "share_of_atoms": 0.4}, {"formula": "H2O", "space_group": "R-3", "share_of_atoms": 0.171, "formation_energy_eV_per_atom": -1.067, "structure_is_from": "the Materials Project"}], "energy_above_that_mixture_meV_per_atom": 265}, "structure": {"cell": {"a": 6.355, "b": 10.023, "c": 10.83, "alpha": 68.38, "beta": 83.33, "gamma": 82.04}, "sites": [["C", "2i", 0.0358, 0.2156, 0.1752], ["C", "2i", 0.053, 0.9522, 0.2717], ["C", "2i", 0.0845, 0.4553, 0.1594], ["C", "2i", 0.1015, 0.5412, 0.76], ["C", "2i", 0.1087, 0.0802, 0.1474], ["C", "2i", 0.1374, 0.8129, 0.2505], ["C", "2i", 0.1482, 0.7803, 0.7423], ["C", "2i", 0.1559, 0.3331, 0.1281], ["C", "2i", 0.1906, 0.029, 0.7041], ["C", "2i", 0.219, 0.6594, 0.7092], ["C", "2i", 0.2681, 0.1414, 0.5709], ["C", "2i", 0.3683, 0.6003, 0.3324], ["C", "2i", 0.3644, 0.323, 0.0489], ["C", "2i", 0.3897, 0.1937, 0.0055], ["H", "2i", 0.0296, 0.0772, 0.0637], ["H", "2i", 0.1249, 0.9562, 0.3569], ["H", "2i", 0.1538, 0.4451, 0.7363], ["H", "2i", 0.1729, 0.549, 0.1201], ["H", "2i", 0.2552, 0.5196, 0.3634], ["H", "2i", 0.2877, 0.2103, 0.9253], ["H", "2i", 0.3605, 0.6618, 0.6425], ["H", "2i", 0.3755, 0.4221, 0.9616], ["H", "2i", 0.4283, 0.6185, 0.2298], ["H", "2i", 0.4358, 0.01, 0.8052], ["H", "2i", 0.4992, 0.5669, 0.397], ["H", "2i", 0.4457, 0.8324, 0.026], ["H", "2i", 0.495, 0.3151, 0.1099], ["O", "2i", 0.102, 0.7805, 0.1585], ["O", "2i", 0.2675, 0.7324, 0.3452], ["O", "2i", 0.2645, 0.8965, 0.6858], ["O", "2i", 0.2822, 0.0417, 0.8074], ["O", "2i", 0.3323, 0.0674, 0.1161], ["F", "2i", 0.1817, 0.135, 0.4665], ["F", "2i", 0.2165, 0.2765, 0.5718], ["F", "2i", 0.4797, 0.1219, 0.5514]], "relaxed_in": "r²SCAN+rVV10", "before_relaxation": {"source": "a measured one from the Crystallography Open Database", "space_group": "P-1", "cell": {"a": 6.424, "b": 10.191, "c": 11.317, "alpha": 68.95, "beta": 83.14, "gamma": 83.82}, "sites": [["C", "2i", 0.0389, 0.2085, 0.1758], ["C", "2i", 0.0527, 0.9507, 0.2717], ["C", "2i", 0.0838, 0.4477, 0.1512], ["C", "2i", 0.1001, 0.5494, 0.7726], ["C", "2i", 0.1117, 0.0741, 0.1522], ["C", "2i", 0.1316, 0.812, 0.2539], ["C", "2i", 0.1426, 0.7881, 0.7452], ["C", "2i", 0.1565, 0.3265, 0.1256], ["C", "2i", 0.1882, 0.0337, 0.7021], ["C", "2i", 0.2145, 0.6675, 0.7192], ["C", "2i", 0.267, 0.1415, 0.5745], ["C", "2i", 0.3297, 0.5985, 0.3443], ["C", "2i", 0.3648, 0.3169, 0.0502], ["C", "2i", 0.3938, 0.1857, 0.0154], ["H", "2i", 0.0424, 0.0703, 0.081], ["H", "2i", 0.1185, 0.9576, 0.3429], ["H", "2i", 0.1475, 0.4672, 0.7569], ["H", "2i", 0.1595, 0.5277, 0.1166], ["H", "2i", 0.2211, 0.5343, 0.3634], ["H", "2i", 0.308, 0.1971, 0.947], ["H", "2i", 0.3372, 0.6659, 0.6669], ["H", "2i", 0.3729, 0.3992, 0.9731], ["H", "2i", 0.3952, 0.6123, 0.2604], ["H", "2i", 0.4033, 0.0184, 0.7983], ["H", "2i", 0.4328, 0.5601, 0.4049], ["H", "2i", 0.4604, 0.8287, 0.0139], ["H", "2i", 0.478, 0.3169, 0.0997], ["O", "2i", 0.1078, 0.7808, 0.1645], ["O", "2i", 0.2388, 0.7324, 0.351], ["O", "2i", 0.2572, 0.9044, 0.6855], ["O", "2i", 0.2803, 0.0497, 0.7991], ["O", "2i", 0.3342, 0.0649, 0.1242], ["F", "2i", 0.1794, 0.1348, 0.4772], ["F", "2i", 0.2269, 0.2728, 0.5754], ["F", "2i", 0.4742, 0.1228, 0.5523]]}}, "measured": ["Measured at 295 K: a = 6.424 Å, b = 10.191 Å, c = 11.317 Å, α = 68.95°, β = 83.14° and γ = 83.82° (Zhang et al., Organic Chemistry Frontiers, 2019; COD 1554882). The relaxed volume is 7.5% smaller. In the measured cell, the relaxed fractional coordinates put every atom but H within 0.27 Å of its measured place, and every H within 0.44 Å. A measured place of H is often rough, above all where it was found with X-rays, which hardly see H and put it too near the atom that it is bonded to."], "notes_on_the_results": {"notes": ["DFT reaches this structure both by itself and after a learned potential has taken the relaxation's first steps. No distortion of lower symmetry was looked for, except any that an order of spins or orbitals brings, so the crystal may be unstable against one.", "Its volume ends 7% smaller than in the measured structure from which it began. The calculation leaves out thermal and zero-point expansion.", "The strongest bonds, judged by their lengths, form separate C₁₄H₁₃O₅F₃ groups, and the shortest contact between those is H–O at 1.73 Å. Between atoms other than H it is O–O at 2.64 Å.", "No moments survive from a start with parallel spins.", "The band gap is indirect, from the zone-boundary point k = (0, 0, 0.5) to a point near k = (0.21, −0.05, 0.39). At their nearest, the two edges' k-points lie 0.23 Å⁻¹ apart. The least direct gap lies at a point near k = (0.13, −0.08, 0.42). Here k is in the reciprocal axes of the conventional cell."]}, "run_times": {"relaxation_and_ground_state": ["The learned potential PET-MAD, first guess at the structure, which DFT may not use (70 atoms): 36 s on 4 vCPUs (Intel Xeon).", "r²SCAN+rVV10 single point, 2 runs (70 atoms, spin-polarised): 22 s (16 k-points) and 29 s (18 k-points) on 16 vCPUs (Intel Xeon).", "r²SCAN+rVV10 relaxation, 4 runs (70 atoms): from 26 s (18 k-points, 2 steps) to 81 s (18 k-points, 15 steps) on 16 vCPUs (Intel Xeon), summing to 3.1 min.", "r²SCAN+rVV10 single point with band energies, 3 runs (70 atoms, 18 k-points): from 21 s (bands at 15 k-points) to 62 s (bands at 52 k-points) on 16 vCPUs (Intel Xeon), summing to 1.9 min.", "Together these used 96 vCPU-minutes."]}}